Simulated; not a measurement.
{"formula": "AgInP2Se6", "space_group": "P-31c", "property": "self-trapping of a carrier as a small polaron", "of": {"carrier": "electron"}, "method": {"name": "r²SCAN+rVV10 supercell at one k-point, searched from several distortions in PBEsol, with the carrier's self-interaction avoided by taking its energy from an orbital of the distorted, neutral cell and its forces from a run with a twentieth of it", "program": "VASP 6.6.1, with our DFT code for the permittivities", "known_error": "In 34 cases in oxides and halides, of which only three were free holes, it agreed with measurement on whether a carrier traps itself."}, "notes": ["A starting distortion around a single atom was calculated for In, and for no other element.", "The remaining notes are on the crystal's structure and ground state.", "r²SCAN+rVV10 puts Cu's and Ag's filled d levels too high, so such a compound's gap is typically 0.6 to 1.1 eV too narrow, and can close."], "structure": {"cell": {"a": 6.492, "c": 13.416}, "sites": [["Ag", "2c", "1/3", "2/3", 0.25], ["In", "2a", 0, 0, 0.25], ["P", "4f", "1/3", "2/3", 0.6656], ["Se", "12i", 0.0159, 0.3373, 0.6183]], "relaxed_in": "r²SCAN+rVV10", "starting_structure": "a measured one from the Crystallography Open Database"}, "values": {"trapping_energy_eV": 0.0}, "ground_state": {"method": "r²SCAN+rVV10", "program": "our DFT code", "energy_above_hull_meV_per_atom": 0, "magnetic_order": "none"}, "notes_on_the_results": {"notes": ["The supercell has 60 atoms, and its images lie 11.2 Å apart. In that cell, at one mean-value k-point, away from Γ, VASP relaxed three starting distortions with PBEsol, in which none bound the electron, and then the likeliest of them with r²SCAN+rVV10. In r²SCAN+rVV10, at that k-point, the undistorted cell's lowest empty orbital is 59% on Se, 33% on In and 6% on P, counting only what lies within spheres about the atoms, which would miss much of it if it is s-like.", "No self-trapped electron was found. From the likeliest starting structure it spread too far to count as localised in both functionals, even when the forces that it exerts on the atoms were artificially increased. So the trapping energy is given as 0. A large polaron, wider than the cell, isn't ruled out."]}, "run_times": {"this_property": ["Our DFT code, r²SCAN single point, 2 runs (20 atoms): 15 s (32 k-points) and 25 s (108 k-points) on 4 vCPUs (AMD EPYC).", "Our DFT code, r²SCAN single point with band energies, 5 runs (20 atoms, 75 k-points): from 8 s (bands at 15 k-points) to 16 s (bands at 55 k-points) on 16 vCPUs (AMD EPYC), summing to 51 s.", "Our DFT code, r²SCAN DFPT Γ-point phonons, permittivity and Born charges with their ground state (20 atoms, 75 k-points, further k-points of its own for the field's response): 3.4 min on 16 vCPUs (AMD EPYC).", "pydefect, finite-size charge corrections: 2 s on 4 vCPUs (AMD EPYC)."]}}